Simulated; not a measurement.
{"formula": "Fe2CrO5", "space_group": "Cmcm", "property": "a calculation that gave no result", "of": {"calculation": "magnetocrystalline anisotropy", "settings": {"functional": "r2SCAN", "self-consistent": false}}, "method": {"name": "magnetocrystalline anisotropy, for the crystal as relaxed in r²SCAN+U (U = 2.5 eV on Fe and 1 eV on Cr)", "program": "dft"}, "notes": ["The remaining notes are on the crystal's structure and ground state.", "In our tests on oxides, the gap in r²SCAN with a U missed measured ones by 0.5 eV on average, and was about as often too wide as too narrow.", "r²SCAN+U can choose the wrong magnetic order, or give one to a crystal that really has none."], "caution": "The crystal's structure or ground state is in some doubt; see the notes after the results.", "structure": {"cell": {"a": 3.676, "b": 9.855, "c": 9.818}, "sites": [["Fe", "8f", 0, 0.1394, 0.0647], ["Cr", "4c", 0, 0.8213, 0.25], ["O", "4c", 0, 0.257, 0.25], ["O", "8f", 0, 0.0499, 0.6188], ["O", "8f", 0, 0.3049, 0.5838]], "relaxed_in": "r²SCAN+U (U = 2.5 eV on Fe and 1 eV on Cr)", "starting_structure": "a calculated one from the Alexandria database"}, "ground_state": {"method": "r²SCAN+U", "program": "dft", "energy_above_hull_meV_per_atom": 82, "magnetic_order": "antiferromagnetic"}, "notes_on_the_results": {"notes": ["The anisotropy is not settled, since the spins' response to spin–orbit coupling comes out unstable. An unstable response may be the method's fault, or the calculated collinear order may be no minimum.", "The remaining notes are on the crystal's structure and ground state.", "Another structure of this formula, one from the Materials Project in space group C2/c, lies 22 meV per atom below the crystal.", "In its magnetic order, a distortion strains the crystal by up to 0.3% and shifts atoms by up to 0.01 Å, which is averaged out in the structure that is given."]}, "run_times": {"this_calculation": ["r²SCAN single point with force-theorem magnetic anisotropy, stopped by an error, 3 runs (32 atoms, 60 k-points, spin-polarised): 63 s to 3.5 min each on 16 vCPUs, summing to 5.7 min."]}}